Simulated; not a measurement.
{"formula": "LiCaNpO5", "space_group": "C2/c", "property": "refractive index and optical absorption", "method": {"name": "r²SCAN with spin–orbit coupling, by independent particles, with the shift that would give HSE06's gap without the coupling, and without excitons, local fields or phonons", "program": "dft", "known_error": "In our tests it missed 15 measured gaps of compounds of Tl, Pb or Bi by 0.4 eV on average, mostly too low, and eight refractive indices were 4% too high."}, "notes": ["Each transition is smeared by 0.1 eV, which limits how well an onset is placed.", "The remaining notes are on the crystal's structure and ground state.", "Where empty 5f levels set the gap, that in r²SCAN can be far narrower than a hybrid functional's, and we haven't tested it against measurement.", "With spin–orbit coupling a gap in r²SCAN is usually too narrow, so it needn't be nearer the real one than the gap without."], "caution": "Some of these results are doubtful; see the notes after them.", "structure": {"cell": {"a": 6.7, "b": 9.272, "c": 7.911, "beta": 115.34}, "sites": [["Li", "4e", 0, 0.0603, 0.25], ["Ca", "4e", 0, 0.4134, 0.25], ["Np", "4c", 0.25, 0.25, 0], ["O", "4e", 0, 0.659, 0.25], ["O", "8f", 0.0263, 0.2025, 0.0816], ["O", "8f", 0.2504, 0.4409, 0.1074]], "relaxed_in": "r²SCAN", "starting_structure": "a calculated one from the Alexandria database"}, "values": {"refractive_index_at_long_wavelengths": 2.01, "electronic_permittivity": 4.05, "refractive_index_at_589_nm": 2.09, "refractive_index_at_589_nm_by_polarisation": {"along b": 2.07, "at 56° from a": 2.08, "at 31° from c": 2.12}, "birefringence_at_long_wavelengths": 0.073, "birefringence_at_589_nm": 0.045, "abbe_number": null, "onset_of_direct_absorption_at_1_per_μm_eV": 2.88, "onset_above_band_gap_eV": 0.15, "onset_of_direct_absorption_at_10_per_μm_eV": 3.84, "direct_absorption_at_589_nm_per_μm": 0, "efficiency_of_an_ideal_solar_cell_0.5_μm_thick_by_direct_absorption_percent": 5.9}, "ground_state": {"method": "r²SCAN", "program": "dft", "energy_above_hull_meV_per_atom": 59, "magnetic_order": "none"}, "notes_on_the_results": {"notes": ["Every transition is moved up by 1.80 eV, which without the coupling would make the least direct gap 2.96 eV, as in HSE06. The coupling narrows r²SCAN's least direct gap by 0.22 eV, to 0.94 eV, which the shift makes 2.74 eV. It narrows r²SCAN's band gap by 0.23 eV, and the same change turns the 2.96 eV in HSE06 into 2.73 eV.", "The polarisations' onsets lie close together: their spread, from where one reaches 1 per μm to where all do, is 0.03 eV.", "Up to 10 eV, the mean ε₂, smoothed by 0.1 eV, has peaks of 3.6 at 5.1 eV and 5.0 at 8.5 eV.", "The mean index rises by 0.0734 from 656 to 486 nm, for an Abbe number of 14.9, which doesn't count, since the crystal absorbs at or near those wavelengths.", "Sunlight (AM1.5G) offers 3.7 mA/cm² above the band gap of 2.73 eV, of which a film 500 nm thick on a mirror, with no reflection at its front, absorbs 2.7. With only the radiative loss of a perfect absorber with that gap, a film's efficiency would be 5.9%. That is as uncertain as the absorption near the edge.", "Without the coupling, by the same functional and shift, absorption would reach 1 per μm at 3.32 eV, which is 0.36 eV above its band gap of 2.96 eV; the spread between polarisations would be 0.72 eV; the index at 589 nm would be 2.09; the Abbe number would be 18.1; a film's efficiency would be 2.2%.", "With an empty 5f shell, the real absorption can begin far under HSE06's gap. UO₃'s begins about 1 eV under it (Wei et al., Chem. Sci. 16, 6744, 2025), and uranyl salts absorb from 2.5 eV (Skrodzki et al., Sci. Rep. 8, 11629, 2018), though our HSE06 gives UO₂F₂ a gap of 5.0 eV. The shift exceeds the unshifted direct gap with the coupling, so the strength of the absorption near the edge is uncertain. r²SCAN misplaces the f levels of Np, so the transitions from or to them are unreliable."]}, "run_times": {"this_property": ["r²SCAN single point (16 atoms, 45 k-points): 12 s on 4 vCPUs (Intel Xeon).", "HSE06 single point with band energies (16 atoms, 63 k-points, bands at 6 k-points): 3.6 min on 16 vCPUs (Intel Xeon).", "r²SCAN+SOC single point with band energies (16 atoms, 45 k-points, with a search for the band edges over many further k-points): 3.0 min on 16 vCPUs (Intel Xeon).", "r²SCAN+SOC single point with independent-particle optics (16 atoms, 245 k-points, 1,960-point k-mesh for the optics, 166 empty bands): 19 min on 32 vCPUs (AMD EPYC).", "r²SCAN single point with independent-particle optics (16 atoms, 245 k-points, 1,960-point k-mesh for the optics, 83 empty bands): 4.0 min on 16 vCPUs (Intel Xeon).", "r²SCAN single point with independent-particle optics (16 atoms, 84 k-points, 83 empty bands, k·p interpolation between the k-points): 11 min on 4 vCPUs (Intel Xeon).", "Together these used 14 vCPU-hours."]}}